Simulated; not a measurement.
{"formula": "Li2SeO3", "space_group": "P-1", "property": "band gap", "method": {"name": "HSE06, without phonons or spin–orbit coupling, but for the values that name the coupling", "program": "dft", "known_error": "In our tests on crystals other than halides to which it gave 4 to 6 eV, HSE06 missed 14 measured band gaps by 0.4 eV on average, nearly always too narrow, and 28 edges of absorption by as much, either way."}, "notes": ["HSE06's band edges were sought on its k-mesh, at points where the ground state's bands lie at or near their edges, and where its own levels pointed to a narrower gap. So a place that symmetry doesn't fix is usually taken from those bands, and is only rough.", "Coordinates of k are in the reciprocal axes of the conventional cell."], "values": {"band_gap_eV": 5.65, "gap_type": "indirect", "valence_top_at": "zone-boundary point k = (0, 0, 0.5)", "conduction_bottom_at": "zone-boundary point k = (0.5, 0.5, 0.5)", "least_direct_gap_eV": 6.02, "least_direct_gap_at": "near k = (0.38, 0.36, 0.44)", "band_gap_with_spin_orbit_eV": 5.65}, "structure": {"cell": {"a": 4.976, "b": 5.24, "c": 6.563, "alpha": 72.99, "beta": 84.91, "gamma": 61.75}, "sites": [["Li", "2i", 0.0189, 0.3787, 0.346], ["Li", "2i", 0.3341, 0.7467, 0.3516], ["Se", "2i", 0.3296, 0.8708, 0.8213], ["O", "2i", 0.0746, 0.2174, 0.6659], ["O", "2i", 0.3355, 0.1177, 0.2098], ["O", "2i", 0.3603, 0.6455, 0.6678]], "relaxed_in": "r²SCAN+rVV10", "starting_structure": "a calculated one from the Open Quantum Materials Database"}, "ground_state": {"method": "r²SCAN+rVV10", "program": "dft", "energy_above_hull_meV_per_atom": 0, "band_gap_eV": 4.64, "magnetic_order": "none"}, "notes_on_the_results": {"notes": ["Spin–orbit coupling doesn't change the gap in r²SCAN on this structure, and so is taken not to change HSE06's."]}, "run_times": {"this_property": ["HSE06 single point with band energies (12 atoms, 48 k-points, bands at 5 k-points): 7 s on 16 vCPUs (AMD EPYC).", "r²SCAN single point (12 atoms, 75 k-points): 9 s on 4 vCPUs (Intel Xeon).", "r²SCAN single point (12 atoms, 280 k-points): 7 s on 16 vCPUs (AMD EPYC).", "r²SCAN single point with band energies (12 atoms, 75 k-points, bands at 235 k-points): 6 s on 16 vCPUs (Intel Xeon).", "r²SCAN single point with band energies, 2 runs (12 atoms, 75 k-points): 19 s (bands at 59 k-points) and 19 s (bands at 30 k-points) on 4 vCPUs (Intel Xeon).", "r²SCAN+SOC single point with band energies (12 atoms, 75 k-points, with a search for the band edges over many further k-points): 5 s on 16 vCPUs (AMD EPYC).", "Together these used 9.8 vCPU-minutes.", "Of these, the runs added for a study of the band edges with spin–orbit coupling (methods run: r²SCAN, r²SCAN+SOC) used 7.9 vCPU-minutes.", "A calculation may also rest on runs that weren't added for it."]}}